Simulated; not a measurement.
{"formula": "VPt3", "space_group": "Pm-3m", "property": "core-level shift in X-ray photoemission", "of": {"line": "Pt 4f", "reference": "platinum, in space group 225"}, "method": {"name": "r²SCAN without spin–orbit coupling, with a core electron lifted to the Fermi level on one atom in a supercell of 32 atoms, and the valence electrons relaxed (ΔSCF). Our own script subtracts the reference crystal's result", "program": "VASP 6.6.1", "known_error": "Our only tests on magnets were ten lines of Fe, Co, Ni, NiO, Co₃Sn₂S₂, CuBi₂O₄ and VN (to which r²SCAN gives moments), of which divalent Cu's lay 1.5 eV below the measured one, and the others from 0.7 below to 0.4 above, while in ionic oxides without moments most lines were about 1 eV too high."}, "notes": ["A positive shift is a higher binding energy than the reference's. The initial-state part is from the level's depth in the ground state, and the screening part is positive where the hole is screened less well than in the reference. Satellites, vibrations and surfaces are left out.", "The level's depth is from the crystal's own cell, and the screening part from two runs of the supercell with the same settings, with the hole and without. There the hole's atom is a species of its own, and the others may have softer PAW files.", "The reference was calculated at its measured structure.", "The remaining notes are on the crystal's structure and ground state.", "r²SCAN can give a metal moments that are too large, or that the real one lacks, and can choose the wrong order."], "values": {"binding_energy_from_the_fermi_level_eV": 71.66, "binding_energy_shift_eV": 0.59, "initial_state_part_eV": 0.31, "screening_part_eV": 0.28, "counted_from": "the Fermi level", "reference_counted_from": "the Fermi level"}, "structure": {"cell": {"a": 3.899}, "sites": [["V", "1a", 0, 0, 0], ["Pt", "3c", 0, 0.5, 0.5]], "relaxed_in": "r²SCAN", "starting_structure": "a measured one from the Crystallography Open Database"}, "ground_state": {"method": "r²SCAN", "program": "our DFT code", "energy_above_hull_meV_per_atom": 0, "magnetic_order": "ferromagnetic"}, "notes_on_the_results": {"notes": ["The spins were started in the crystal's ferromagnetic order. The reference, platinum, is calculated with no moments allowed, so any shift includes what the moments themselves do."]}, "run_times": {"this_property": ["VASP, r²SCAN ground state with its core levels, 2 runs: 17 s (1 atom, 24×24×24 k-mesh) and 67 s (4 atoms, 3,456 k-points, spin-polarised) on 16 vCPUs.", "VASP, r²SCAN ΔSCF core-level binding energy from a ground state and a core-hole run, 2 runs: 4.8 min (27 atoms, 4×4×4 k-mesh) and 15 min (32 atoms, 54 k-points, spin-polarised) on 16 vCPUs (AMD EPYC).", "Together these used 5.7 vCPU-hours.", "Its runs, timed or not, include those on its reference."]}}